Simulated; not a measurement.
{"formula": "Ti2RuAl3", "space_group": "P6_3/mmc", "property": "magnetic moments under pressure", "method": {"name": "r²SCAN, from cells of slightly less and more volume with the shape and atoms relaxed, at 0 K", "program": "dft", "known_error": "In our tests of r²SCAN on three strongly magnetic metals, the net moment's fall with pressure was within 12% of the measured one in two of them, but three times too small in YFe₂, and in 29 crystals whose d ln m/d ln V was 1 or more, another meta-GGA found no magnetic order in half, and typically differed by a factor of two in the rest."}, "caution": "The crystal's structure or ground state is in some doubt; see the notes after the results.", "structure": {"cell": {"a": 5.111, "c": 8.18}, "sites": [["Ti", "4f", "1/3", "2/3", 0.0561], ["Ru", "2a", 0, 0, 0], ["Al", "6h", 0.8323, 0.6646, 0.25]], "relaxed_in": "r²SCAN", "starting_structure": "a calculated one from the Alexandria database"}, "values": {"log_moment_slope_with_log_volume": 2.44, "hydrostatic_bulk_modulus_GPa": 149}, "ground_state": {"method": "r²SCAN", "program": "dft", "energy_above_hull_meV_per_atom": 64, "magnetic_order": "ferromagnetic"}, "notes_on_the_results": {"notes": ["With 2% less and more volume (steps of 0.02 in ln V), and the shape and atoms relaxed, in the same magnetic order, the pressure changes by +3.11 and −2.86 GPa, which is a bulk modulus of 149 GPa. Each 1% of volume changes a by 0.36% and c by 0.28%.", "The integral of the spin density's size, which is 0.15 μB per atom, changes by −4.84% when squeezed and by +4.93% when stretched, so d ln m/d ln V is 2.44. The net moment changes by −0.021 and +0.019 μB per formula unit.", "The remaining notes are on the crystal's structure and ground state.", "DFT often gives a metal weak moments that the real one lacks, so this one's may not be real."]}, "run_times": {"this_property": ["r²SCAN relaxation in a fixed cell, 5 runs (12 atoms, 600 k-points, spin-polarised): from 22 s (2 steps) to 44 s (3 steps) on 16 vCPUs (Intel Xeon), summing to 2.7 min."]}}